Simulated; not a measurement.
{"formula": "Na2NpCl5", "space_group": "Cmcm", "property": "Mössbauer parameters", "of": {"nucleus": "237Np"}, "method": {"name": "r²SCAN", "program": "dft", "known_error": "In our tests its isomer shifts missed 6 measured ones by 6 mm/s on average, of a range of 92."}, "notes": ["The parameters are for atoms at rest. They are calculated with harder PAW data than usual. Velocities are for the γ ray of 59.54 keV. They are calculated without the U, on the structure and in the magnetic order that r²SCAN+U gave. The coupling is eQVzz, for the ground level's tabulated quadrupole moment Q of +3886 mb (Stone, IAEA, INDC(NDS)-0833, 2021).", "The isomer shift is against NpAl₂, from the density at the nucleus by a straight line that is fitted to the measured shifts of 6 sites. So few sites, of which only one is in a metal, make the known error itself unsure. The one of Np(VI) was missed by 16 mm/s when it was left out of the fit. We haven't compared this nucleus's calculated couplings with measured ones.", "Spin–orbit coupling is left out, which can move the gradients at and beside Np. In our tests it moved some heavy elements' by next to nothing, and Bi's in Bi₂Se₃ by over half.", "The gradients are those of the magnetic state, whose order, uneven filling of the orbitals or slight distortion can give a site a gradient or an asymmetry that the structure's symmetry forbids.", "The remaining notes are on the crystal's structure and ground state.", "The ground state's moments on neptunium are the spins alone, without the orbital moments that spin–orbit coupling brings. The real moments on neptunium, and their order, may be quite different, or they may vanish.", "r²SCAN+U can choose the wrong magnetic order, or give one to a crystal that really has none."], "caution": "The crystal's structure or ground state is in some doubt; see the notes after the results.", "structure": {"cell": {"a": 5.409, "b": 13.49, "c": 13.874}, "sites": [["Na", "8f", 0, 0.1459, 0.052], ["Np", "4c", 0, 0.807, 0.25], ["Cl", "4c", 0, 0.2513, 0.25], ["Cl", "8f", 0, 0.0453, 0.6202], ["Cl", "8f", 0, 0.3088, 0.583]], "relaxed_in": "r²SCAN+U (U = 1 eV on Np)", "starting_structure": "a calculated one from the Alexandria database"}, "values": {"sites": {"Np": {"isomer_shift_mm_per_s": 30, "quadrupole_coupling_mm_per_s": null}}}, "ground_state": {"method": "r²SCAN+U", "program": "dft", "energy_above_hull_meV_per_atom": 73, "magnetic_order": "ferromagnetic", "kind_of_order_is_decided_in_this_method": false}, "notes_on_the_results": {"notes": ["At Np the calculation gives a quadrupole coupling eQVzz of −49.78 mm/s, from Vzz = −25.4 along c and η = 0.88, with Vzz in 10²¹ V/m².", "No quadrupole coupling is given as a value, since the f shell may be partly filled, and this calculation can't be relied on for which of its orbitals are filled.", "No hyperfine field is given, since at Np it usually comes mostly from the 5f electrons' orbital moment, which needs spin–orbit coupling.", "The remaining notes are on the crystal's structure and ground state.", "The magnetic order is undecided, since the lowest states are too close to rank with confidence.", "The electrons with a U may settle in several states, and this is the lowest that a search found in this cell."]}, "run_times": {"this_property": ["r²SCAN single point (16 atoms, 24 k-points, spin-polarised): 96 s on 4 vCPUs (Intel Xeon).", "r²SCAN single point (16 atoms, 80 k-points, spin-polarised): 33 s on 16 vCPUs (Intel Xeon).", "r²SCAN single point with electric field gradients (16 atoms, 80 k-points, spin-polarised, 800 eV cutoff): 1.7 min on 16 vCPUs (Intel Xeon).", "Together these used 42 vCPU-minutes."]}}